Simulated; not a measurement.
{"formula": "EuBe3O4", "space_group": "P-62c", "property": "electric field gradients and quadrupole couplings", "method": {"name": "r²SCAN", "program": "dft", "known_error": "In our tests on 74 crystals, none a known magnet or with a U, 83 quadrupole couplings lay typically 10% from the measured ones, but small ones can be far off, and in four salts with nearly degenerate d orbitals Fe's Mössbauer splittings were mostly 1.6 to 3 times too large."}, "notes": ["The gradients are for atoms at rest. Vzz is the tensor's principal value of largest size. A coupling is the size of eQVzz/h, for the isotope's tabulated quadrupole moment Q (Stone, IAEA, INDC(NDS)-0833, 2021). A site's number counts its element's sites in the structure's order.", "Spin–orbit coupling is left out, which can move the gradients at and beside Eu. In our tests it moved some heavy elements' by next to nothing, and Bi's in Bi₂Se₃ by over half.", "We haven't compared a gradient at Eu with measurement, so the known error doesn't cover it.", "The gradients are those of the magnetic state, whose order, uneven filling of the orbitals or slight distortion can give a site a gradient or an asymmetry that the structure's symmetry forbids. Where it makes a site's atoms differ, the largest is given. An NQR line leaves out the hyperfine field of that order, which would split it.", "The remaining notes are on the crystal's structure and ground state.", "r²SCAN can make the volume of a compound of divalent Eu 5% too small.", "r²SCAN puts europium's filled 4f states too high, so the real gap may be much wider than r²SCAN's.", "r²SCAN can choose the wrong magnetic order, or give one to a crystal that really has none."], "caution": "The crystal's structure or ground state is in some doubt; see the notes after the results.", "values": {"sites": {"Eu": {"Vzz_1e21_V_per_m2": -9.45, "asymmetry": 0.0, "isotope": "151Eu", "quadrupole_coupling_size_MHz": 206, "highest_NQR_line_MHz": 61.9}, "Be1": {"Vzz_1e21_V_per_m2": 1.25, "asymmetry": 0.0, "isotope": "9Be", "quadrupole_coupling_size_MHz": 1.6, "highest_NQR_line_MHz": 0.801}, "Be2": {"Vzz_1e21_V_per_m2": -0.179, "asymmetry": 0.0, "isotope": "9Be", "quadrupole_coupling_size_MHz": 0.229, "highest_NQR_line_MHz": 0.114}, "O1": {"Vzz_1e21_V_per_m2": 1.77, "asymmetry": 0.0, "Vzz_axis": "along c (towards a neighbouring Be)", "isotope": "17O", "quadrupole_coupling_size_MHz": 1.09, "highest_NQR_line_MHz": 0.328}, "O2": {"Vzz_1e21_V_per_m2": -1.45, "asymmetry": 0.48, "Vzz_axis": "at 90° to its shortest bond (to Be)", "isotope": "17O", "quadrupole_coupling_size_MHz": 0.895, "highest_NQR_line_MHz": 0.258}}}, "structure": {"cell": {"a": 4.574, "c": 8.908}, "sites": [["Eu", "2c", "1/3", "2/3", 0.25], ["Be", "2a", 0, 0, 0], ["Be", "4f", "1/3", "2/3", 0.571], ["O", "2d", "2/3", "1/3", 0.25], ["O", "6g", 0.3355, 0, 0]], "relaxed_in": "r²SCAN", "starting_structure": "a calculated one, made by putting other elements into a structure from the Materials Project or the Crystallography Open Database and relaxing it with the learned potential PET-OMat"}, "ground_state": {"method": "r²SCAN", "program": "dft", "energy_above_hull_meV_per_atom": 25, "magnetic_order": "ferromagnetic", "kind_of_order_is_decided_in_this_method": false}, "notes_on_the_results": {"notes": ["By Löwdin's projections, O1's p orbital along the axis of Vzz holds 1.63 electrons, and the two across it 1.69 each on average; O2's p orbital along the axis of Vzz holds 1.69 electrons, and the two across it 1.66 each on average. These counts move charge from anions to cations, so they compare only between sites with like neighbours, and to about 0.03 electron. In our tests an imbalance of under 0.2 electron followed the gradient poorly.", "The remaining notes are on the crystal's structure and ground state.", "The magnetic order is undecided, since the lowest states are too close to rank with confidence.", "The gap depends on the order: in r²SCAN and on the same k-points, another state, with opposed spins and no net moment, has a gap that is 0.07 eV wider."]}, "run_times": {"this_property": ["r²SCAN single point with electric field gradients (16 atoms, 384 k-points, spin-polarised): 94 s on 4 vCPUs (Intel Xeon).", "r²SCAN single point (16 atoms, 384 k-points, spin-polarised): 1.9 min on 4 vCPUs (Intel Xeon).", "Together these used 14 vCPU-minutes."]}}